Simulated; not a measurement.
{"formula": "MgMnPtO6", "space_group": "P-31c", "property": "electric field gradients and quadrupole couplings", "method": {"name": "r²SCAN", "program": "dft", "known_error": "In our tests on 74 crystals, none a known magnet or with a U, 83 quadrupole couplings lay typically 10% from the measured ones, but small ones can be far off, and in four salts with nearly degenerate d orbitals Fe's Mössbauer splittings were mostly 1.6 to 3 times too large."}, "notes": ["The gradients are for atoms at rest. Vzz is the tensor's principal value of largest size. A coupling is the size of eQVzz/h, for the isotope's tabulated quadrupole moment Q (Stone, IAEA, INDC(NDS)-0833, 2021).", "Spin–orbit coupling is left out, which can move the gradients at and beside Pt. In our tests it moved some heavy elements' by next to nothing, and Bi's in Bi₂Se₃ by over half.", "The gradients are those of the magnetic state, whose order, uneven filling of the orbitals or slight distortion can give a site a gradient or an asymmetry that the structure's symmetry forbids. Where it makes a site's atoms differ, the largest is given. An NQR line leaves out the hyperfine field of that order, which would split it.", "The remaining notes are on the crystal's structure and ground state.", "Without a U, r²SCAN can turn an insulating oxide or halide with moments into a metal.", "r²SCAN can give a metal moments that are too large, or that the real one lacks, and can choose the wrong order."], "caution": "Some of these results are doubtful; see the notes after them.", "structure": {"cell": {"a": 4.951, "c": 8.279}, "sites": [["Mg", "2c", "1/3", "2/3", 0.25], ["Mn", "2b", 0, 0, 0], ["Pt", "2d", "2/3", "1/3", 0.25], ["O", "12i", 0.0033, 0.3274, 0.6205]], "relaxed_in": "r²SCAN", "starting_structure": "a calculated one from the Alexandria database"}, "values": {"sites": {"Mg": {"Vzz_1e21_V_per_m2": 0.06, "asymmetry": 0.0, "isotope": "25Mg", "quadrupole_coupling_size_MHz": 0.285, "highest_NQR_line_MHz": 0.086}, "Mn": {"Vzz_1e21_V_per_m2": 1.18, "asymmetry": 0.0, "Vzz_axis": "along c", "isotope": "55Mn", "quadrupole_coupling_size_MHz": 9.39, "highest_NQR_line_MHz": 2.82}, "Pt": {"Vzz_1e21_V_per_m2": null}, "O": {"Vzz_1e21_V_per_m2": 10.2, "asymmetry": 0.16, "isotope": "17O", "quadrupole_coupling_size_MHz": 6.28, "highest_NQR_line_MHz": 1.88}}}, "ground_state": {"method": "r²SCAN", "program": "dft", "energy_above_hull_meV_per_atom": 210, "magnetic_order": "ferrimagnetic"}, "notes_on_the_results": {"notes": ["In 10²¹ V/m², Vzz comes out as +7.69 (asymmetry 0.00) at Pt. That isn't given as a value, since it's what is left of large parts that cancel, on which our codes have disagreed.", "By Löwdin's projections, Mn's d orbitals hold 4.97 electrons, and dxy + dx²−y² − (dxz + dyz)/2 − dz² is −0.04, with z along the axis of Vzz. These counts move charge from anions to cations, so they compare only between sites with like neighbours, and to about 0.03 electron. A positive imbalance makes Vzz more positive, but uneven p orbitals, which aren't counted, often outweigh it.", "At Mg and O, a coarser mesh of k-points may change the gradient by up to a quarter, or by 0.04 × 10²¹ V/m² where it is small."]}, "run_times": {"this_property": ["r²SCAN single point with electric field gradients, 2 runs (18 atoms, spin-polarised): 28 s (600 k-points) and 54 s (1,296 k-points) on 16 vCPUs (AMD EPYC).", "r²SCAN single point (18 atoms, 768 k-points, spin-polarised): 48 s on 16 vCPUs (AMD EPYC).", "Together these used 35 vCPU-minutes."]}}